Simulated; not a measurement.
{"material": "amorphous Ge₃₀S₃₅Se₃₅", "family": "selector and phase-change alloys", "design": {"base": "S", "second": "Se", "second_percent": 35, "third": "Ge", "third_percent": 30, "fourth": null, "fourth_percent": 0}, "nominal_atomic_percent": {"Ge": 30.0, "S": 35.0, "Se": 35.0}, "method": "One cell of this glass, which learned potentials quenched from the melt and DFT then relaxed. One cell's values scatter about the glass's. The melts were cooled under a load, which was chosen to bring six trial glasses near their measured densities. So fast a quench leaves more disorder than a real glass has, and the composition may really crystallise or unmix. VASP then calculated the cells in r²SCAN+rVV10 at one k-point, without spin. A cell counts as relaxed if no force is over 0.15 eV/Å. A learned potential proposes how the ions follow a strain or a field, and directions in which it slides are pinned. That can leave one cell's modulus a fifth too high. The moduli are Voigt's averages, an upper bound. Neighbours are counted within 0.4 Å of the sum of their covalent radii but not across four-membered rings, and their means are over the atoms. The mean bond length averages each kind of bond's median. The formation energy is from the elements' crystals and molecules, whose runs had their own cutoff and k-meshes, with no correction. The electrons' responses are plain r²SCAN's. The spectrum is of independent electrons on a finer mesh, with the empty bands raised by HSE06's shift. Tauc's line is fitted where α is 100,000 to 400,000 per cm. The index is at 1550 nm, from that spectrum alone. The index leaves out the defects' absorption, below the Tauc gap or under 0.25 eV in r²SCAN. A nearly gapless cell's index can be a fifth from the others'.", "check_against_measurements": {"summary": "Against measurements on chalcogenide films and glasses, this method's mean error, and its root-mean-square error in a change, were: density 3% low and 4% (32 cases, and 1 with no value); Young's modulus 14% low and 20% (32 cases); index 7% high and 11% (18 cases); dielectric constant κ 4% high and 24% (8 cases, and 2 with no value); Tauc gap 22% low and 29% (27 cases). Over amorphous materials of all sorts, they were 1% high and 2% for 50 bond lengths, and 1% high and 13% for 53 coordination numbers. Between like materials the Tauc gap did no better than predicting no change. There were too few cases to judge dielectric constant κ. No formation energy or thermal conductivity was compared.", "properties": {"density": {"bar": "met", "least_change_taken_as_resolved": "10%"}, "Young's modulus": {"bar": "missed, with an error in a change of 20%, against a bar of 13% and 44% for predicting no change", "least_change_taken_as_resolved": "22%"}, "refractive index": {"bar": "missed, with an error in a change of 11%, against a bar of 3.5% and 22% for predicting no change", "least_change_taken_as_resolved": "13%"}, "mean bond length": {"bar": "missed, with an error in a change of 2.7% among films, against a bar of 2% and 22% for predicting no change", "least_change_taken_as_resolved": "4%"}, "mean coordination number": {"bar": "missed, with an error in a change of 13% (15% among films), against a bar of 10% and 69% for predicting no change", "least_change_taken_as_resolved": "17%"}}, "failed": {"Tauc gap, between like materials": "an error in a change of 29%, against a bar of 9% and 24% for predicting no change"}}, "atoms_in_the_cell": {"Ge": 30, "S": 35, "Se": 35}, "density_g_per_cm3": 3.431, "youngs_modulus_gpa": 15.109, "mean_coordination": 2.6, "mean_bond_length_angstrom": 2.301, "formation_energy_ev_per_atom": -0.219, "static_dielectric_constant": 6.47, "refractive_index": 2.209, "tauc_gap_ev": 2.107, "bulk_modulus_gpa": 11.231, "shear_modulus_gpa": 5.921, "electronic_dielectric_constant": 4.907, "hse06_gap_between_levels_at_gamma_ev": 2.269, "failures": [], "structure_from_the_learned_potential": {"cubic_cell_side_angstrom": 14.274, "positions_angstrom": {"Ge": [[9.362, 13.905, 10.017], [6.344, 0.289, 3.21], [0.375, 0.809, 2.868], [1.275, 13.858, 5.936], [1.86, 6.842, 2.158], [3.554, 1.071, 4.011], [14.146, 7.977, 9.75], [13.186, 5.413, 0.475], [12.211, 0.41, 5.298], [13.146, 5.387, 8.301], [10.948, 2.847, 10.215], [0.21, 10.928, 10.286], [5.26, 1.04, 14.187], [7.145, 3.551, 6.767], [4.633, 7.972, 4.302], [11.543, 14.142, 1.777], [4.606, 8.473, 0.815], [8.615, 1.302, 5.615], [2.305, 14.094, 10.998], [7.965, 9.092, 4.123], [13.49, 8.82, 0.85], [11.096, 10.607, 0.291], [10.996, 3.948, 13.519], [4.984, 3.568, 12.542], [0.888, 10.662, 7.341], [6.901, 12.31, 9.402], [12.871, 8.407, 5.988], [6.263, 9.33, 7.238], [7.63, 9.792, 0.247], [6.337, 6.018, 8.098]], "S": [[13.835, 7.2, 13.614], [7.865, 4.494, 8.64], [10.534, 0.884, 6.699], [6.018, 11.273, 13.891], [6.698, 7.782, 0.364], [2.201, 1.989, 2.497], [7.685, 7.659, 7.522], [8.555, 3.46, 5.02], [0.59, 9.347, 5.621], [8.968, 1.826, 10.025], [13.622, 14.191, 6.967], [2.393, 12.217, 7.004], [3.278, 6.733, 0.421], [9.824, 8.083, 4.856], [4.329, 9.576, 2.763], [13.212, 3.557, 13.522], [11.499, 9.035, 1.855], [0.882, 8.851, 2.318], [0.637, 12.634, 11.591], [12.958, 6.401, 5.028], [13.458, 9.301, 11.409], [6.933, 1.361, 7.079], [5.343, 4.82, 6.459], [2.246, 0.823, 13.0], [4.265, 8.658, 6.422], [8.26, 13.949, 4.177], [13.298, 11.225, 8.405], [3.831, 12.628, 10.355], [0.973, 13.158, 3.863], [2.658, 1.318, 6.053], [5.431, 2.26, 3.795], [7.859, 12.898, 11.349], [10.99, 5.531, 0.839], [1.556, 1.395, 9.589], [4.699, 6.499, 9.52]], "Se": [[9.5, 2.22, 14.119], [13.713, 0.119, 0.838], [13.157, 2.214, 4.118], [3.003, 6.266, 4.149], [8.366, 10.654, 2.368], [5.933, 10.132, 9.458], [11.756, 3.531, 8.027], [5.748, 7.009, 11.418], [1.914, 9.429, 9.208], [8.784, 12.689, 8.037], [12.354, 1.315, 11.401], [5.074, 13.752, 8.857], [9.508, 9.65, 13.05], [5.808, 1.441, 11.928], [6.772, 7.065, 3.927], [7.202, 10.779, 5.646], [0.213, 5.698, 10.247], [2.89, 4.166, 11.562], [3.437, 13.76, 0.003], [7.12, 0.11, 0.997], [10.21, 12.82, 0.33], [10.478, 4.847, 11.38], [10.502, 2.025, 1.976], [13.383, 10.898, 13.995], [12.193, 7.724, 8.267], [11.685, 13.601, 10.331], [6.795, 5.013, 12.0], [3.1, 2.995, 9.542], [0.248, 5.568, 6.351], [11.149, 9.833, 5.342], [4.735, 3.256, 0.597], [4.26, 10.037, 13.354], [4.462, 13.192, 3.614], [0.427, 4.963, 2.21], [11.576, 12.937, 3.844]]}}, "structure_relaxed_by_dft": {"cubic_cell_side_angstrom": 14.318, "positions_angstrom": {"Ge": [[9.559, 14.064, 10.029], [6.219, 0.349, 3.212], [0.235, 0.71, 2.612], [1.109, 13.853, 5.686], [1.73, 7.093, 2.202], [3.349, 1.14, 3.834], [1.015, 7.437, 9.582], [13.097, 5.422, 0.692], [12.1, 0.269, 5.132], [13.096, 5.45, 8.536], [10.894, 3.075, 10.267], [1.161, 10.63, 10.488], [5.283, 1.151, 14.217], [6.925, 3.505, 6.774], [4.654, 8.151, 4.323], [11.431, 14.038, 1.631], [4.469, 8.605, 0.839], [8.536, 1.325, 5.589], [2.487, 13.963, 11.212], [8.076, 9.121, 4.167], [13.391, 8.901, 0.646], [10.957, 10.606, 0.052], [10.949, 3.931, 13.718], [4.953, 3.642, 12.519], [1.262, 10.764, 7.496], [7.15, 12.343, 9.459], [13.004, 8.442, 6.397], [6.438, 9.328, 7.287], [7.515, 9.81, 0.328], [6.093, 6.0, 8.066]], "S": [[13.618, 7.099, 13.671], [7.429, 4.36, 8.771], [10.535, 0.999, 6.552], [5.937, 11.371, 14.117], [6.536, 7.826, 0.44], [2.027, 1.968, 2.22], [7.65, 7.481, 7.541], [8.386, 3.495, 5.051], [0.614, 9.448, 5.824], [8.996, 1.903, 10.063], [13.481, 13.894, 6.763], [2.458, 12.475, 6.739], [3.128, 6.87, 0.458], [9.93, 8.081, 4.889], [4.272, 9.738, 2.786], [13.161, 3.523, 13.835], [11.508, 9.317, 1.802], [0.715, 9.09, 2.172], [1.082, 12.357, 11.898], [12.961, 6.478, 5.323], [0.883, 8.727, 11.56], [6.858, 1.297, 7.063], [5.151, 4.824, 6.379], [2.282, 0.89, 13.062], [4.372, 8.798, 6.469], [8.133, 14.005, 4.172], [13.915, 11.147, 8.912], [4.403, 12.858, 10.974], [0.862, 13.125, 3.601], [2.281, 1.453, 5.772], [5.26, 2.321, 3.739], [8.122, 12.967, 11.394], [10.886, 5.444, 1.073], [1.758, 1.018, 9.588], [4.427, 6.592, 9.413]], "Se": [[9.416, 2.194, 14.174], [13.577, 14.24, 0.62], [13.114, 2.06, 3.978], [2.882, 6.586, 4.225], [8.377, 10.695, 2.39], [6.536, 10.057, 9.564], [11.294, 4.0, 8.106], [5.383, 7.13, 11.347], [2.967, 10.168, 9.032], [8.952, 12.874, 8.034], [12.475, 1.607, 11.3], [5.223, 13.689, 9.064], [9.27, 9.539, 13.072], [5.946, 1.566, 11.989], [6.768, 7.154, 3.956], [7.363, 10.807, 5.707], [14.298, 5.262, 10.496], [2.86, 4.042, 11.411], [3.493, 13.9, 0.039], [7.096, 0.197, 1.039], [10.067, 12.814, 0.128], [10.403, 4.94, 11.643], [10.412, 1.863, 1.958], [13.07, 10.617, 13.345], [12.717, 7.872, 8.716], [11.918, 13.914, 10.214], [6.623, 5.25, 11.969], [3.208, 2.697, 9.525], [0.138, 5.417, 6.55], [11.264, 9.784, 5.487], [4.733, 3.378, 0.556], [4.202, 10.184, 13.42], [4.321, 13.303, 3.565], [0.374, 5.16, 2.4], [11.457, 12.828, 3.695]]}}, "run_times": ["melt and quench on a learned NEP in LAMMPS, and an anneal on PET-MAD-S 1.6, 6 runs (100 atoms): 923 to 1,366 s each on 4 vCPUs (AMD EPYC).", "r²SCAN+rVV10 relaxation in VASP, 6 runs (100 atoms): 425 to 2,102 s each on 16 vCPUs (AMD EPYC, Intel Xeon).", "r²SCAN response to a field in VASP, 4 runs (100 atoms): 859 to 3,872 s each on 16 vCPUs (AMD EPYC, Intel Xeon).", "r²SCAN+rVV10 force constants in VASP, 4 runs (100 atoms): 709 to 1,356 s each on 16 vCPUs (AMD EPYC).", "r²SCAN+rVV10 elastic constants in VASP, 6 runs (100 atoms): 1,080 to 1,864 s each on 16 vCPUs (AMD EPYC, Intel Xeon).", "HSE06 levels in VASP, 4 runs (100 atoms): 140 to 224 s each on 16 vCPUs (AMD EPYC, Intel Xeon).", "r²SCAN optical spectrum in VASP, 4 runs (100 atoms): 387 to 847 s each on 16 vCPUs (AMD EPYC, Intel Xeon)."]}